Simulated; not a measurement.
{"material": "amorphous La₀.₇Al₀.₃O₁.₅ on monolayer WS₂", "family": "amorphous insulators on monolayer channels", "design": {"channel": "WS2", "host": "La", "guest": "Al", "share": 0.3, "nitrogen": 0}, "what": "one periodic stack of amorphous La₀.₇Al₀.₃O₁.₅ and monolayer WS₂, with two interfaces", "formula": "Al13La31W12H8O70S24", "method": "A stack is periodic, with one perfect trigonal prismatic sheet of 12 formula units between the two faces of a film of the insulator. The film was melted and quenched alone by the learned potential PET-MAD, with every mass set to 25 u, and four hydrogens on each face, which extra anions balance (two H₂O in an oxide). Restraints kept it within 21 Å, the anions apart, and each hydrogen on an anion near its face. That potential, with D3's dispersion, laid the sheet on the film and set the stack's height. Then r²SCAN+rVV10 relaxed its atoms for up to about eight steps at Γ, and r²SCAN at one other k-point lined up the sheet and the film's middle by the potentials at their atoms. The insulator's edges are medians over 6 cells of the glass alone, which PET-MAD quenched and r²SCAN relaxed. They are from PBE0 with 1/ε∞ of exact exchange, in one snapshot of PET-MAD's zero-point and 300 K vibrations. The sheet is cut from the 2H crystal, as r²SCAN+rVV10 relaxes that. Its edges are the free sheet's in HSE06, each moved as spin–orbit coupling moves r²SCAN's. The code is our DFT code, but for the crystal, the spin–orbit shifts and the glass's ε∞, which are VASP's.", "check_against_measurements": {"summary": "This method failed its check, against 20 barriers for holes by photoemission on MoS₂ and WS₂ of one or more layers. A change of insulator was 1.31 eV off (root mean square), where 0.5 was allowed and predicting no change gives 1.28. The values were 1.0 eV off, and the worst, one each of TiO₂ and ZnO, 2.5 eV. Three changes of channel on silica were 0.95 eV off, against 0.57. Six conduction edges by internal photoemission were from 0.4 eV too low to 1.4 eV too high. These figures are from before hydrogen was tethered to the anions in the melt. The channel's gap, which the barrier for electrons subtracts, is unchecked, as are the density, the permittivity and the bonds.", "properties": {}}, "caveats": ["The barriers rest on the dipoles of the film's faces, which the potential and the assumed amount of hydrogen set, and the standard errors leave that out. The potential feels no long-range field, and nothing keeps a film unpolarised. So a stack's barriers are for the film's middle, between faces whose own can differ by 2 eV. An insulator that is grown on a sheet may meet it quite differently, and its screening of the sheet's gap isn't included.", "A stack has a gap if r²SCAN gives it over 0.3 eV at its one k-point. The others are averaged in, and the mean is unsound if they are the majority.", "By our own rule, a cell is partly crystallised if its cations' strongest Bragg peak is over half a perfect crystal's. Glassy ones have 0.15 to 0.4 of it, and some lie between.", "The hybrid's gaps of these glasses can miss those of real films by about 2 eV either way. Silica's is 9.9 eV against a measured 8.9 (Afanas'ev and Stesmans, 2000).", "The quick quench leaves defects in some films, such as molecules of water, or silicon with under four anions."], "this_stack": {"electron_barrier_ev": 3.225, "hole_barrier_ev": 0.195, "r2scan_gap_at_one_k_point_ev": 1.406}, "mean_of_all_stacks": {"electron_barrier_ev": 3.271, "hole_barrier_ev": 0.147, "percent_with_a_gap": 100.0}, "partly_crystallised": false, "strongest_bragg_peak_of_the_cations": 0.236, "closest_pair_across_without_hydrogen": {"atoms": "S–O", "angstrom": 2.85}, "hydrogens_on_no_anion": 0, "oxygens_with_two_or_more_hydrogens": 0, "quench_ps": 15.0, "structure_from_learned_potential": {"lattice_angstrom": [[10.97, 0.0, 0.0], [-5.485, 9.5, 0.0], [0.0, 0.0, 25.487]], "sites_fractional": [["W", 0.1496, 0.6621, 0.058], ["S", 0.817, 0.3281, 0.9974], ["S", 0.8149, 0.3276, 0.1192], ["W", 0.313, 0.9925, 0.0564], ["S", 0.9812, 0.6615, 0.997], ["S", 0.9826, 0.6613, 0.1197], ["W", 0.1483, 0.1611, 0.0583], ["S", 0.8147, 0.826, 0.9993], ["S", 0.8157, 0.8265, 0.1209], ["W", 0.3152, 0.4955, 0.0585], ["S", 0.9796, 0.1587, 0.9981], ["S", 0.9832, 0.1623, 0.1202], ["W", 0.4806, 0.8273, 0.0586], ["S", 0.1484, 0.4941, 0.9968], ["S", 0.1487, 0.4957, 0.1197], ["W", 0.482, 0.3301, 0.0568], ["S", 0.146, 0.9946, 0.9962], ["S", 0.1504, 0.9957, 0.1194], ["W", 0.6475, 0.6598, 0.0598], ["S", 0.3138, 0.329, 0.9967], ["S", 0.3163, 0.3289, 0.1185], ["W", 0.8154, 0.9942, 0.0598], ["S", 0.4838, 0.6617, 0.9972], ["S", 0.4807, 0.6614, 0.1204], ["W", 0.6493, 0.162, 0.0577], ["S", 0.3157, 0.8268, 0.9958], ["S", 0.3148, 0.8294, 0.1192], ["W", 0.8153, 0.4944, 0.0583], ["S", 0.483, 0.1625, 0.9955], ["S", 0.4779, 0.1607, 0.1157], ["W", 0.9832, 0.8283, 0.0589], ["S", 0.6504, 0.498, 0.997], ["S", 0.6477, 0.492, 0.1199], ["W", 0.9824, 0.3279, 0.0587], ["S", 0.6499, 0.9944, 0.998], ["S", 0.6472, 0.9952, 0.1201], ["La", 0.9205, 0.8092, 0.533], ["O", 0.6043, 0.1851, 0.2192], ["O", 0.4069, 0.1966, 0.3417], ["Al", 0.1254, 0.7068, 0.4559], ["La", 0.5623, 0.337, 0.2726], ["O", 0.1529, 0.0442, 0.5315], ["O", 0.7394, 0.1568, 0.8431], ["O", 0.3634, 0.3391, 0.4384], ["O", 0.4773, 0.6829, 0.5919], ["O", 0.0355, 0.2715, 0.5133], ["O", 0.7252, 0.6477, 0.4809], ["La", 0.0185, 0.4793, 0.5444], ["O", 0.0644, 0.0266, 0.3709], ["La", 0.3175, 0.976, 0.5163], ["La", 0.3351, 0.7735, 0.6337], ["O", 0.4756, 0.0497, 0.8004], ["La", 0.8174, 0.6796, 0.8803], ["Al", 0.6227, 0.5265, 0.7843], ["La", 0.2484, 0.5107, 0.4145], ["O", 0.2101, 0.295, 0.6914], ["O", 0.6552, 0.385, 0.7838], ["La", 0.9789, 0.7316, 0.6799], ["O", 0.3667, 0.5444, 0.5024], ["La", 0.5357, 0.4344, 0.5015], ["La", 0.8001, 0.5873, 0.3983], ["O", 0.7735, 0.6958, 0.7868], ["La", 0.3391, 0.4675, 0.8743], ["Al", 0.1515, 0.9321, 0.3844], ["O", 0.5796, 0.225, 0.6942], ["O", 0.425, 0.7119, 0.86], ["La", 0.1027, 0.2182, 0.3062], ["La", 0.1024, 0.0765, 0.8596], ["O", 0.2362, 0.1937, 0.7749], ["O", 0.4892, 0.9324, 0.5559], ["O", 0.8206, 0.0809, 0.3377], ["La", 0.4696, 0.0379, 0.374], ["O", 0.331, 0.0296, 0.6193], ["La", 0.6347, 0.9111, 0.8742], ["O", 0.8443, 0.4894, 0.2352], ["O", 0.0464, 0.5246, 0.4479], ["La", 0.8333, 0.0967, 0.5401], ["La", 0.5806, 0.1432, 0.6109], ["O", 0.3127, 0.2651, 0.2466], ["Al", 0.9877, 0.5061, 0.2782], ["O", 0.7919, 0.7538, 0.3339], ["Al", 0.2751, 0.7642, 0.3037], ["Al", 0.0806, 0.1125, 0.7309], ["O", 0.3168, 0.6139, 0.6938], ["O", 0.0939, 0.7289, 0.5232], ["O", 0.9664, 0.9906, 0.7809], ["O", 0.5602, 0.7536, 0.4037], ["O", 0.6628, 0.0911, 0.4545], ["O", 0.4202, 0.4034, 0.5865], ["Al", 0.4143, 0.3391, 0.3736], ["O", 0.9422, 0.01, 0.6002], ["O", 0.9006, 0.5147, 0.336], ["La", 0.3724, 0.7361, 0.7697], ["Al", 0.795, 0.8573, 0.7641], ["O", 0.1307, 0.6692, 0.262], ["La", 0.8535, 0.7286, 0.2537], ["O", 0.754, 0.5414, 0.6939], ["La", 0.5128, 0.7891, 0.4925], ["O", 0.3117, 0.781, 0.4561], ["Al", 0.8484, 0.0053, 0.6568], ["O", 0.0634, 0.6069, 0.6341], ["Al", 0.7186, 0.383, 0.7206], ["La", 0.3373, 0.0331, 0.7275], ["La", 0.0822, 0.4231, 0.6855], ["O", 0.5817, 0.4771, 0.3566], ["O", 0.0363, 0.7812, 0.4227], ["O", 0.2637, 0.4693, 0.7897], ["O", 0.3184, 0.4075, 0.3412], ["O", 0.2838, 0.0339, 0.4315], ["O", 0.8902, 0.9803, 0.2421], ["O", 0.2896, 0.6378, 0.3416], ["O", 0.0639, 0.284, 0.3942], ["O", 0.8225, 0.8887, 0.8829], ["La", 0.2023, 0.1539, 0.6128], ["La", 0.8617, 0.3004, 0.3779], ["O", 0.4671, 0.8803, 0.2922], ["O", 0.0842, 0.2809, 0.8825], ["O", 0.4801, 0.9281, 0.6978], ["O", 0.0658, 0.8376, 0.8725], ["La", 0.6931, 0.1004, 0.7433], ["O", 0.334, 0.2346, 0.8797], ["Al", 0.3475, 0.5119, 0.571], ["O", 0.7822, 0.287, 0.5439], ["O", 0.6571, 0.2008, 0.3229], ["O", 0.631, 0.5888, 0.25], ["O", 0.7389, 0.0683, 0.6329], ["O", 0.6546, 0.884, 0.7836], ["La", 0.1281, 0.1589, 0.4574], ["O", 0.8585, 0.3502, 0.7225], ["O", 0.5682, 0.5126, 0.8511], ["O", 0.7764, 0.8444, 0.6935], ["La", 0.6054, 0.6112, 0.6516], ["O", 0.8095, 0.6889, 0.6044], ["O", 0.5156, 0.2098, 0.5227], ["O", 0.1808, 0.4568, 0.5962], ["O", 0.7039, 0.3675, 0.4426], ["Al", 0.3124, 0.3726, 0.7483], ["O", 0.2393, 0.8809, 0.3404], ["La", 0.8024, 0.9176, 0.3927], ["O", 0.4929, 0.4875, 0.7371], ["O", 0.1952, 0.7914, 0.7297], ["O", 0.1125, 0.0028, 0.6882], ["La", 0.5455, 0.2513, 0.8574], ["O", 0.9875, 0.346, 0.2864], ["O", 0.9415, 0.1379, 0.7046], ["O", 0.7716, 0.4425, 0.8927], ["Al", 0.6664, 0.2346, 0.4878], ["La", 0.6936, 0.0596, 0.2637], ["La", 0.5089, 0.64, 0.3187], ["O", 0.8788, 0.9677, 0.4794], ["H", 0.5535, 0.1487, 0.1869], ["H", 0.8408, 0.4551, 0.2001], ["H", 0.9194, 0.007, 0.2062], ["H", 0.3017, 0.2775, 0.2098], ["H", 0.8388, 0.2167, 0.8501], ["H", 0.1398, 0.816, 0.8767], ["H", 0.8384, 0.4153, 0.9037], ["H", 0.0335, 0.2796, 0.9134]]}, "structure_after_r2scan": {"lattice_angstrom": [[10.97, 0.0, 0.0], [-5.485, 9.5, 0.0], [0.0, 0.0, 25.487]], "sites_fractional": [["W", 0.0714, 0.6276, 0.0596], ["S", 0.7351, 0.2923, 0.9985], ["S", 0.7382, 0.2935, 0.1209], ["W", 0.2367, 0.9592, 0.0592], ["S", 0.9036, 0.6273, 0.9987], ["S", 0.9046, 0.6293, 0.1208], ["W", 0.0702, 0.1267, 0.0591], ["S", 0.7329, 0.7897, 0.9987], ["S", 0.737, 0.7931, 0.1219], ["W", 0.2361, 0.459, 0.0601], ["S", 0.9027, 0.126, 0.9975], ["S", 0.9034, 0.1272, 0.1208], ["W", 0.4027, 0.7923, 0.0601], ["S", 0.071, 0.4606, 0.9978], ["S", 0.0694, 0.4601, 0.1214], ["W", 0.4038, 0.2927, 0.0601], ["S", 0.0707, 0.9608, 0.9975], ["S", 0.0708, 0.9606, 0.121], ["W", 0.5693, 0.6245, 0.0611], ["S", 0.239, 0.2939, 0.9985], ["S", 0.2356, 0.2923, 0.1211], ["W", 0.7365, 0.9591, 0.0597], ["S", 0.4035, 0.6253, 0.999], ["S", 0.4021, 0.6255, 0.1222], ["W", 0.5702, 0.1263, 0.0603], ["S", 0.2375, 0.7928, 0.9977], ["S", 0.2367, 0.7934, 0.1216], ["W", 0.7365, 0.4599, 0.0598], ["S", 0.4044, 0.1268, 0.998], ["S", 0.402, 0.1249, 0.121], ["W", 0.9035, 0.7949, 0.0594], ["S", 0.5697, 0.4594, 0.9983], ["S", 0.5702, 0.4579, 0.1225], ["W", 0.9037, 0.2937, 0.0592], ["S", 0.5692, 0.9595, 0.9985], ["S", 0.5702, 0.959, 0.1216], ["La", 0.9411, 0.8155, 0.5314], ["O", 0.5778, 0.1611, 0.2129], ["O", 0.4237, 0.2045, 0.3392], ["Al", 0.1453, 0.7135, 0.4554], ["La", 0.5813, 0.3432, 0.2712], ["O", 0.175, 0.0516, 0.5311], ["O", 0.7564, 0.1716, 0.8505], ["O", 0.3812, 0.3484, 0.4361], ["O", 0.5008, 0.6911, 0.5911], ["O", 0.0573, 0.2768, 0.514], ["O", 0.7426, 0.6556, 0.4804], ["La", 0.046, 0.4849, 0.5433], ["O", 0.081, 0.0317, 0.37], ["La", 0.34, 0.9839, 0.5155], ["La", 0.3656, 0.788, 0.6333], ["O", 0.498, 0.0624, 0.8], ["La", 0.8555, 0.6909, 0.8738], ["Al", 0.6558, 0.5413, 0.7816], ["La", 0.2684, 0.5186, 0.4127], ["O", 0.2348, 0.3055, 0.6939], ["O", 0.6958, 0.4046, 0.785], ["La", 0.0086, 0.7463, 0.678], ["O", 0.3813, 0.5516, 0.5025], ["La", 0.5537, 0.4409, 0.4998], ["La", 0.8178, 0.5969, 0.3976], ["O", 0.804, 0.7138, 0.7856], ["La", 0.3745, 0.4839, 0.8736], ["Al", 0.1687, 0.9379, 0.3839], ["O", 0.6118, 0.243, 0.6942], ["O", 0.463, 0.7322, 0.8643], ["La", 0.1202, 0.2234, 0.3062], ["La", 0.1341, 0.0866, 0.8606], ["O", 0.2676, 0.2074, 0.7771], ["O", 0.5221, 0.9482, 0.5543], ["O", 0.837, 0.0895, 0.3347], ["La", 0.4868, 0.0449, 0.3729], ["O", 0.358, 0.0427, 0.6192], ["La", 0.6754, 0.9269, 0.8752], ["O", 0.861, 0.4842, 0.2316], ["O", 0.0667, 0.5314, 0.4465], ["La", 0.8512, 0.1026, 0.5401], ["La", 0.6065, 0.1601, 0.6092], ["O", 0.3344, 0.2721, 0.2425], ["Al", 0.0072, 0.5129, 0.2759], ["O", 0.8074, 0.7619, 0.3338], ["Al", 0.2929, 0.7726, 0.3017], ["Al", 0.1103, 0.1285, 0.7316], ["O", 0.3538, 0.6328, 0.6955], ["O", 0.1149, 0.7353, 0.5227], ["O", 0.9971, 0.0053, 0.7824], ["O", 0.5772, 0.757, 0.4025], ["O", 0.6846, 0.103, 0.4498], ["O", 0.4435, 0.4115, 0.5856], ["Al", 0.4322, 0.3472, 0.3714], ["O", 0.9649, 0.0209, 0.6], ["O", 0.9172, 0.527, 0.3317], ["La", 0.4033, 0.7595, 0.77], ["Al", 0.8264, 0.8754, 0.7627], ["O", 0.1485, 0.6783, 0.2586], ["La", 0.8773, 0.7337, 0.2567], ["O", 0.7835, 0.5601, 0.6972], ["La", 0.5342, 0.7943, 0.4914], ["O", 0.3323, 0.79, 0.4547], ["Al", 0.875, 0.0202, 0.6569], ["O", 0.098, 0.6229, 0.635], ["Al", 0.752, 0.4, 0.7206], ["La", 0.3647, 0.0499, 0.7249], ["La", 0.1151, 0.4422, 0.6864], ["O", 0.5996, 0.484, 0.3538], ["O", 0.0551, 0.7874, 0.4225], ["O", 0.2947, 0.483, 0.7914], ["O", 0.3363, 0.4151, 0.3388], ["O", 0.303, 0.041, 0.43], ["O", 0.906, 0.98, 0.2403], ["O", 0.3078, 0.6459, 0.3385], ["O", 0.0803, 0.289, 0.3925], ["O", 0.8638, 0.8987, 0.8896], ["La", 0.223, 0.166, 0.6112], ["La", 0.8803, 0.3098, 0.3761], ["O", 0.4842, 0.8927, 0.2899], ["O", 0.1229, 0.2909, 0.8915], ["O", 0.5097, 0.9445, 0.6983], ["O", 0.1056, 0.8496, 0.8756], ["La", 0.7226, 0.1162, 0.7408], ["O", 0.3635, 0.2483, 0.8847], ["Al", 0.3705, 0.5199, 0.571], ["O", 0.8063, 0.2974, 0.5405], ["O", 0.6746, 0.2088, 0.3197], ["O", 0.6542, 0.5964, 0.2468], ["O", 0.7664, 0.0863, 0.6346], ["O", 0.6894, 0.9034, 0.7859], ["La", 0.1467, 0.1649, 0.4569], ["O", 0.8908, 0.3665, 0.7225], ["O", 0.5994, 0.5271, 0.8488], ["O", 0.8003, 0.8591, 0.6933], ["La", 0.6312, 0.6241, 0.6512], ["O", 0.8351, 0.7001, 0.6049], ["O", 0.5381, 0.2186, 0.5203], ["O", 0.205, 0.46, 0.5981], ["O", 0.7237, 0.3766, 0.44], ["Al", 0.3415, 0.3852, 0.7493], ["O", 0.2538, 0.8868, 0.3383], ["La", 0.82, 0.9292, 0.3921], ["O", 0.5208, 0.4957, 0.7364], ["O", 0.2256, 0.8069, 0.7307], ["O", 0.139, 0.0171, 0.6886], ["La", 0.5715, 0.2621, 0.855], ["O", 0.0077, 0.3537, 0.2838], ["O", 0.9662, 0.1477, 0.7064], ["O", 0.7968, 0.4524, 0.8964], ["Al", 0.6886, 0.2443, 0.4851], ["La", 0.7115, 0.0706, 0.2619], ["La", 0.5296, 0.6487, 0.3172], ["O", 0.8951, 0.974, 0.4791], ["H", 0.4813, 0.0868, 0.213], ["H", 0.8644, 0.4543, 0.1964], ["H", 0.9433, 0.0106, 0.2053], ["H", 0.3334, 0.315, 0.2095], ["H", 0.8472, 0.2548, 0.8568], ["H", 0.1866, 0.8386, 0.8708], ["H", 0.8651, 0.4309, 0.9108], ["H", 0.0395, 0.2988, 0.8924]]}, "definitions": "The barrier for holes is the channel's valence edge less the insulator's, and that for electrons is the insulator's conduction edge less the channel's. By our own rule, the glass's valence edge passes over one filled level for every 20 anions, which in oxides usually puts it 0.2 to 0.7 eV under the highest, and with nitrogen can put it further. Its conduction edge passes over up to as many empty levels that are spread over fewer than ten atoms.", "run_times": ["r²SCAN and HSE06 on the channel in our DFT code, 2 runs (3 to 12 atoms): 22 to 28 s each on 16 vCPUs (AMD EPYC, Intel Xeon).", "melt, quench and vibrations of the glass with PET-MAD, 6 runs (100 atoms): 1,392 to 1,941 s each on 4 vCPUs (AMD EPYC).", "r²SCAN relaxation of the glass in our DFT code, 6 runs (100 atoms): 110 to 1,092 s each on 16 vCPUs (AMD EPYC, Intel Xeon).", "levels of the glass in our DFT code, once with HSE06 and twice with dielectric-dependent PBE0, 6 runs (100 atoms): 223 to 820 s each on 16 vCPUs (AMD EPYC, Intel Xeon).", "melt and quench of the film with PET-MAD, 16 runs (122 atoms): 1,803 to 2,709 s each on 4 vCPUs (AMD EPYC).", "relaxation of the sheet on the film with PET-MAD and D3, 16 runs (158 atoms): 371 to 807 s each on 4 vCPUs (AMD EPYC).", "r²SCAN+rVV10 relaxation of the stack in our DFT code, 16 runs (158 atoms): 86 to 162 s each on 16 vCPUs (AMD EPYC)."]}